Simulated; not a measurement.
{"series": "Metals through monolayer 1H-WS₂ with O in place of one S of the upper face", "what_changes": "the metal", "about": "These values are gathered from the members' own records, and the series may have further members that aren't given here. A pair of members is compared in the methods that have both. The methods disagree on it if two put it in opposite orders, each by more than any stated margin, and it's otherwise too close to tell if one is within that margin. Signs are counted likewise. A percentage is null where the mean size is within the margin. Agreement between methods doesn't show that they're right.", "quantities": [{"quantity": "the barrier for one neutral atom to pass through, from where it lands on the upper face (0 where it falls into the opening; a low one can hide a deep trap, as it leaves out the energy to get away), in eV", "methods_and_checks": ["Plane-wave PAW DFT in our DFT code, on a neutral, free-standing sheet. r²SCAN+rVV10 (in TaS₂ and NbS₂, rev-vdW-DF2) relaxed the minima and paths, which the learned potential PET-MAD-S 1.6 proposed, and the other functionals are single points at its structures. The barriers are unchecked, as we found no measured one for a metal's passage through a known opening. Against related measurements, mostly on supported sheets or bulk crystals, r²SCAN+rVV10 missed two of our marks. Taking a top under the free atom's energy plus 0.3 eV as passable, it gave 4 of 5 reported outcomes (3 of them inferred with DFT's help), but not the only one that was blocked, Au at bilayer silica. For K on graphene it gave a binding 46% (0.46 eV) stronger, and a height just over 7% lower, than those on graphite, against marks of 25% and 7%. It met our marks on 6 bond lengths in graphene's holes (1.2% off on average; 4 are EXAFS fits of N-doped carbon powders) and on adatoms' sites and magnetism (5 of 6 right, but not Co's site). The search can miss a lower path or minimum. A second one, with other random starts and twice the effort, moved 5 of 58 random cases' barriers by over 0.1 eV: one down by 0.4 eV (53%), and four up by 8 to 14%. Another learned potential led DFT to a barrier over 0.1 eV lower in 2 of 27 (by 4 to 5%), and to such a deeper minimum in 1 of 28 (by 7% of its binding). Cells about twice as large moved 10 barriers by 0.05 eV on average (1.5% of their mean, but 45% of the smallest), and their binding energies by up to 7%, though the cases that depend most on the k-mesh weren't among them. In 4 cases VASP, on the same structures, differed by up to 0.02 eV in the barrier (at most 8%) and up to 0.13 eV in the binding energy (29% of that one)."], "members": [{"member": "Li", "r²SCAN+rVV10": 5.4, "HSE06+rVV10": 5.23, "rev-vdW-DF2": 5.47, "RPBE": 5.36}, {"member": "Na", "r²SCAN+rVV10": 8.43, "HSE06+rVV10": 8.32, "rev-vdW-DF2": 8.37, "RPBE": 8.53}, {"member": "Al", "r²SCAN+rVV10": 4.77, "HSE06+rVV10": 4.8, "rev-vdW-DF2": 4.96, "RPBE": 4.77}, {"member": "K", "r²SCAN+rVV10": 11.08, "HSE06+rVV10": 10.81, "rev-vdW-DF2": 10.83, "RPBE": 11.37}, {"member": "Ca", "note": "In r²SCAN+rVV10 the cell's moment is 2 μB at the upper landing and 0 at the top, so the barrier assumes that the spin changes freely on the way.", "r²SCAN+rVV10": 7.22, "HSE06+rVV10": 7.03, "rev-vdW-DF2": 7.14, "RPBE": 7.45}, {"member": "Sc", "r²SCAN+rVV10": 4.32, "HSE06+rVV10": 4.14, "rev-vdW-DF2": 4.47, "RPBE": 4.65}, {"member": "Ti", "note": "In r²SCAN+rVV10 the cell's moment is 2 μB at the upper landing and 0 at the top, so the barrier assumes that the spin changes freely on the way.", "r²SCAN+rVV10": 3.32, "HSE06+rVV10": 3.29, "rev-vdW-DF2": 3.29, "RPBE": 3.55}, {"member": "V", "note": "In r²SCAN+rVV10 the cell's moment is 3 μB at the upper landing and 1 at the top, so the barrier assumes that the spin changes freely on the way.", "r²SCAN+rVV10": 3.47, "HSE06+rVV10": 3.96, "rev-vdW-DF2": 3.07, "RPBE": 3.34}, {"member": "Cr", "note": "In r²SCAN+rVV10 the cell's moment is 6 μB at the upper landing and 0 at the top, so the barrier assumes that the spin changes freely on the way. The path crosses the sheet about 3.6 Å from the defect's middle, and so beside the opening.", "r²SCAN+rVV10": 3.6, "HSE06+rVV10": 4.22, "rev-vdW-DF2": 2.73, "RPBE": 3.19}, {"member": "Mn", "note": "In r²SCAN+rVV10 the cell's moment is 5 μB at the upper landing and 3 at the top, so the barrier assumes that the spin changes freely on the way.", "r²SCAN+rVV10": 3.76, "HSE06+rVV10": 4.42, "rev-vdW-DF2": 3.02, "RPBE": 3.49}, {"member": "Fe", "note": "In r²SCAN+rVV10 the cell's moment is 4 μB at the upper landing and 2 at the top, so the barrier assumes that the spin changes freely on the way. The path crosses the sheet about 3.6 Å from the defect's middle, and so beside the opening.", "r²SCAN+rVV10": 2.38, "HSE06+rVV10": 2.75, "rev-vdW-DF2": 1.94, "RPBE": 2.41}, {"member": "Co", "r²SCAN+rVV10": 3.53, "HSE06+rVV10": 3.85, "rev-vdW-DF2": 3.32, "RPBE": 3.68}, {"member": "Ni", "r²SCAN+rVV10": 3.99, "HSE06+rVV10": 4.06, "rev-vdW-DF2": 4.06, "RPBE": 4.35}, {"member": "Cu", "r²SCAN+rVV10": 4.63, "HSE06+rVV10": 4.69, "rev-vdW-DF2": 4.84, "RPBE": 5.12}, {"member": "Zn", "r²SCAN+rVV10": 6.18, "HSE06+rVV10": 6.17, "rev-vdW-DF2": 6.66, "RPBE": 6.98}, {"member": "Ga", "r²SCAN+rVV10": 5.77, "HSE06+rVV10": 5.74, "rev-vdW-DF2": 5.97, "RPBE": 5.86}, {"member": "Sr", "note": "In r²SCAN+rVV10 the cell's moment is 2 μB at the upper landing and 0 at the top, so the barrier assumes that the spin changes freely on the way.", "r²SCAN+rVV10": 8.84, "HSE06+rVV10": 9.07, "rev-vdW-DF2": 8.58, "RPBE": 8.45}, {"member": "Y", "r²SCAN+rVV10": 6.16, "HSE06+rVV10": 6.26, "rev-vdW-DF2": 6.07, "RPBE": 6.18}, {"member": "Zr", "note": "In r²SCAN+rVV10 the cell's moment is 2 μB at the upper landing and 0 at the top, so the barrier assumes that the spin changes freely on the way.", "r²SCAN+rVV10": 3.81, "HSE06+rVV10": 3.55, "rev-vdW-DF2": 3.82, "RPBE": 4.0}, {"member": "Nb", "note": "A trap lies on the path, out of which the atom has to climb about 5.0 eV in r²SCAN+rVV10, more than the barrier from above. On the way from below the atom meets a trap, out of which it has to climb about 4.1 eV in r²SCAN+rVV10, more than the barrier from that side. In r²SCAN+rVV10 the cell's moment is 3 μB at the upper landing and 1 at the top, so the barrier assumes that the spin changes freely on the way.", "r²SCAN+rVV10": 3.1, "HSE06+rVV10": 2.97, "rev-vdW-DF2": 2.94, "RPBE": 3.14}, {"member": "Mo", "note": "On the way from below the atom meets a trap, out of which it has to climb about 4.2 eV in r²SCAN+rVV10, more than the barrier from that side. In r²SCAN+rVV10 the cell's moment is 4 μB at the upper landing and 0 at the top, so the barrier assumes that the spin changes freely on the way.", "r²SCAN+rVV10": 3.28, "HSE06+rVV10": 3.23, "rev-vdW-DF2": 2.87, "RPBE": 3.39}, {"member": "Ru", "note": "In r²SCAN+rVV10 the cell's moment is 2 μB at the upper landing and 0 at the top, so the barrier assumes that the spin changes freely on the way.", "r²SCAN+rVV10": 3.47, "HSE06+rVV10": 3.4, "rev-vdW-DF2": 3.22, "RPBE": 3.74}, {"member": "Rh", "r²SCAN+rVV10": 4.48, "HSE06+rVV10": 4.4, "rev-vdW-DF2": 4.39, "RPBE": 4.87}, {"member": "Ag", "r²SCAN+rVV10": 7.11, "HSE06+rVV10": 6.94, "rev-vdW-DF2": 7.24, "RPBE": 7.85}, {"member": "Cd", "r²SCAN+rVV10": 8.34, "HSE06+rVV10": 8.05, "rev-vdW-DF2": 8.67, "RPBE": 9.25}, {"member": "Sn", "note": "In r²SCAN+rVV10 the cell's moment is 2 μB at the upper landing and 0 at the top, so the barrier assumes that the spin changes freely on the way.", "r²SCAN+rVV10": 6.9, "HSE06+rVV10": 6.54, "rev-vdW-DF2": 6.79, "RPBE": 6.93}, {"member": "Sb", "note": "In r²SCAN+rVV10 the cell's moment is 3 μB at the upper landing and 1 at the top, so the barrier assumes that the spin changes freely on the way.", "r²SCAN+rVV10": 7.34, "HSE06+rVV10": 6.82, "rev-vdW-DF2": 7.13, "RPBE": 7.76}, {"member": "Cs", "r²SCAN+rVV10": 14.66, "HSE06+rVV10": 13.96, "rev-vdW-DF2": 14.18, "RPBE": 14.87}, {"member": "Hf", "r²SCAN+rVV10": 3.55, "HSE06+rVV10": 3.29, "rev-vdW-DF2": 3.83, "RPBE": 4.08}, {"member": "Ta", "note": "A trap lies on the path, out of which the atom has to climb about 5.0 eV in r²SCAN+rVV10, more than the barrier from above. On the way from below the atom meets a trap, out of which it has to climb about 4.1 eV in r²SCAN+rVV10, more than the barrier from that side.", "r²SCAN+rVV10": 2.97, "HSE06+rVV10": 2.76, "rev-vdW-DF2": 3.09, "RPBE": 3.16}, {"member": "W", "note": "A trap lies on the path, out of which the atom has to climb about 3.6 eV in r²SCAN+rVV10, more than the barrier from above. On the way from below the atom meets a trap, out of which it has to climb about 4.2 eV in r²SCAN+rVV10, more than the barrier from that side. In r²SCAN+rVV10 the cell's moment is 4 μB at the upper landing and 0 at the top, so the barrier assumes that the spin changes freely on the way.", "r²SCAN+rVV10": 2.32, "HSE06+rVV10": 2.1, "rev-vdW-DF2": 2.23, "RPBE": 2.44}, {"member": "Re", "note": "From above the atom can stop at a height of 2.1 Å, but a way that never rises more than 0.1 eV above that leads on to a minimum that is 0.73 eV lower, in r²SCAN+rVV10 on the coarser k-mesh, if the spin changes freely. So that minimum is taken as the landing. From below the atom can stop at a height of -2.8 Å, but a way that never rises more than 0.1 eV above that leads on to a minimum that is 1.44 eV lower, in r²SCAN+rVV10 on the coarser k-mesh, if the spin changes freely. So that minimum is taken as the landing.", "r²SCAN+rVV10": 2.97, "HSE06+rVV10": 2.73, "rev-vdW-DF2": 3.14, "RPBE": 3.35}, {"member": "Ir", "r²SCAN+rVV10": 2.99, "HSE06+rVV10": 2.73, "rev-vdW-DF2": 3.12, "RPBE": 3.6}, {"member": "Au", "note": "A trap lies on the path, out of which the atom has to climb about 6.7 eV in r²SCAN+rVV10, more than the barrier from above.", "r²SCAN+rVV10": 6.55, "HSE06+rVV10": 6.3, "rev-vdW-DF2": 6.64, "RPBE": 7.28}, {"member": "Pb", "note": "In r²SCAN+rVV10 the cell's moment is 2 μB at the upper landing and 0 at the top, so the barrier assumes that the spin changes freely on the way.", "r²SCAN+rVV10": 8.09, "HSE06+rVV10": 7.39, "rev-vdW-DF2": 8.12, "RPBE": 8.67}, {"member": "Bi", "note": "In r²SCAN+rVV10 the cell's moment is 3 μB at the upper landing and 1 at the top, so the barrier assumes that the spin changes freely on the way.", "r²SCAN+rVV10": 8.89, "HSE06+rVV10": 8.26, "rev-vdW-DF2": 8.48, "RPBE": 9.2}], "agreement": {"margin": 0.1, "all methods": {"on_each_member's_sign": {"agree": 36, "disagree": 0}, "on_each_pair's_order": {"agree": 544, "disagree": 48, "too_close_to_tell": 38}}, "HSE06+rVV10 against r²SCAN+rVV10": {"on_each_member's_sign": {"agree": 36, "disagree": 0}, "on_each_pair's_order": {"agree": 593, "disagree": 8, "too_close_to_tell": 29}, "mean_difference": -0.0956, "mean_absolute_difference_as_percent_of_the_mean_size": 4.7, "mean_absolute_difference_in_changes_between_members_as_percent_of_their_mean_size": 12.0}, "rev-vdW-DF2 against r²SCAN+rVV10": {"on_each_member's_sign": {"agree": 36, "disagree": 0}, "on_each_pair's_order": {"agree": 572, "disagree": 22, "too_close_to_tell": 36}, "mean_difference": -0.0828, "mean_absolute_difference_as_percent_of_the_mean_size": 4.2, "mean_absolute_difference_in_changes_between_members_as_percent_of_their_mean_size": 11.2}, "RPBE against r²SCAN+rVV10": {"on_each_member's_sign": {"agree": 36, "disagree": 0}, "on_each_pair's_order": {"agree": 576, "disagree": 21, "too_close_to_tell": 33}, "mean_difference": 0.24, "mean_absolute_difference_as_percent_of_the_mean_size": 5.6, "mean_absolute_difference_in_changes_between_members_as_percent_of_their_mean_size": 12.1}}}, {"quantity": "the atom's binding energy in the deepest minimum that was found at the opening with the sheet's atoms in their places, from the free atom (positive where it binds), in eV", "methods_and_checks": ["Plane-wave PAW DFT in our DFT code, on a neutral, free-standing sheet. r²SCAN+rVV10 (in TaS₂ and NbS₂, rev-vdW-DF2) relaxed the minima and paths, which the learned potential PET-MAD-S 1.6 proposed, and the other functionals are single points at its structures. The barriers are unchecked, as we found no measured one for a metal's passage through a known opening. Against related measurements, mostly on supported sheets or bulk crystals, r²SCAN+rVV10 missed two of our marks. Taking a top under the free atom's energy plus 0.3 eV as passable, it gave 4 of 5 reported outcomes (3 of them inferred with DFT's help), but not the only one that was blocked, Au at bilayer silica. For K on graphene it gave a binding 46% (0.46 eV) stronger, and a height just over 7% lower, than those on graphite, against marks of 25% and 7%. It met our marks on 6 bond lengths in graphene's holes (1.2% off on average; 4 are EXAFS fits of N-doped carbon powders) and on adatoms' sites and magnetism (5 of 6 right, but not Co's site). The search can miss a lower path or minimum. A second one, with other random starts and twice the effort, moved 5 of 58 random cases' barriers by over 0.1 eV: one down by 0.4 eV (53%), and four up by 8 to 14%. Another learned potential led DFT to a barrier over 0.1 eV lower in 2 of 27 (by 4 to 5%), and to such a deeper minimum in 1 of 28 (by 7% of its binding). Cells about twice as large moved 10 barriers by 0.05 eV on average (1.5% of their mean, but 45% of the smallest), and their binding energies by up to 7%, though the cases that depend most on the k-mesh weren't among them. In 4 cases VASP, on the same structures, differed by up to 0.02 eV in the barrier (at most 8%) and up to 0.13 eV in the binding energy (29% of that one)."], "members": [{"member": "Li", "r²SCAN+rVV10": 1.84, "HSE06+rVV10": 1.81, "rev-vdW-DF2": 1.67, "RPBE": 1.29}, {"member": "Na", "r²SCAN+rVV10": 1.42, "HSE06+rVV10": 1.33, "rev-vdW-DF2": 1.11, "RPBE": 0.72}, {"member": "Al", "r²SCAN+rVV10": 1.74, "HSE06+rVV10": 1.82, "rev-vdW-DF2": 1.65, "RPBE": 0.96}, {"member": "K", "r²SCAN+rVV10": 1.92, "HSE06+rVV10": 1.83, "rev-vdW-DF2": 1.61, "RPBE": 1.11}, {"member": "Ca", "r²SCAN+rVV10": 1.99, "HSE06+rVV10": 1.69, "rev-vdW-DF2": 1.62, "RPBE": 0.88}, {"member": "Sc", "r²SCAN+rVV10": 3.09, "HSE06+rVV10": 2.92, "rev-vdW-DF2": 3.04, "RPBE": 2.24}, {"member": "Ti", "r²SCAN+rVV10": 2.73, "HSE06+rVV10": 2.7, "rev-vdW-DF2": 3.12, "RPBE": 2.3}, {"member": "V", "r²SCAN+rVV10": 2.12, "HSE06+rVV10": 2.05, "rev-vdW-DF2": 2.32, "RPBE": 1.55}, {"member": "Cr", "note": "The path crosses the sheet about 3.6 Å from the defect's middle, and so beside the opening.", "r²SCAN+rVV10": 1.11, "HSE06+rVV10": 0.89, "rev-vdW-DF2": 1.13, "RPBE": 0.52}, {"member": "Mn", "r²SCAN+rVV10": 1.07, "HSE06+rVV10": 0.78, "rev-vdW-DF2": 0.89, "RPBE": 0.32}, {"member": "Fe", "note": "The path crosses the sheet about 3.6 Å from the defect's middle, and so beside the opening.", "r²SCAN+rVV10": 1.67, "HSE06+rVV10": 0.64, "rev-vdW-DF2": 1.96, "RPBE": 1.24}, {"member": "Co", "r²SCAN+rVV10": 2.14, "HSE06+rVV10": 1.11, "rev-vdW-DF2": 2.5, "RPBE": 1.69}, {"member": "Ni", "r²SCAN+rVV10": 2.98, "HSE06+rVV10": 2.07, "rev-vdW-DF2": 3.15, "RPBE": 2.36}, {"member": "Cu", "r²SCAN+rVV10": 1.43, "HSE06+rVV10": 0.95, "rev-vdW-DF2": 1.08, "RPBE": 0.52}, {"member": "Zn", "r²SCAN+rVV10": 0.31, "HSE06+rVV10": 0.3, "rev-vdW-DF2": 0.23, "RPBE": -0.23}, {"member": "Ga", "r²SCAN+rVV10": 1.34, "HSE06+rVV10": 1.38, "rev-vdW-DF2": 1.22, "RPBE": 0.51}, {"member": "Sr", "r²SCAN+rVV10": 2.04, "HSE06+rVV10": 1.78, "rev-vdW-DF2": 1.6, "RPBE": 0.84}, {"member": "Y", "r²SCAN+rVV10": 3.21, "HSE06+rVV10": 3.37, "rev-vdW-DF2": 3.14, "RPBE": 2.25}, {"member": "Zr", "note": "In r²SCAN+rVV10 a minimum with an atom of the sheet out of its place lies 0.51 eV deeper.", "r²SCAN+rVV10": 3.34, "HSE06+rVV10": 3.67, "rev-vdW-DF2": 3.7, "RPBE": 2.72}, {"member": "Nb", "note": "In r²SCAN+rVV10 a minimum with an atom of the sheet out of its place lies 1.94 eV deeper.", "r²SCAN+rVV10": 2.52, "HSE06+rVV10": 2.66, "rev-vdW-DF2": 2.91, "RPBE": 1.86}, {"member": "Mo", "note": "In r²SCAN+rVV10 a minimum with an atom of the sheet out of its place lies 0.37 eV deeper.", "r²SCAN+rVV10": 1.56, "HSE06+rVV10": 1.52, "rev-vdW-DF2": 2.41, "RPBE": 1.15}, {"member": "Ru", "r²SCAN+rVV10": 2.53, "HSE06+rVV10": 2.22, "rev-vdW-DF2": 2.87, "RPBE": 1.94}, {"member": "Rh", "r²SCAN+rVV10": 2.68, "HSE06+rVV10": 2.38, "rev-vdW-DF2": 2.99, "RPBE": 2.06}, {"member": "Ag", "r²SCAN+rVV10": 0.75, "HSE06+rVV10": 0.59, "rev-vdW-DF2": 0.58, "RPBE": -0.03}, {"member": "Cd", "r²SCAN+rVV10": 0.38, "HSE06+rVV10": 0.35, "rev-vdW-DF2": 0.27, "RPBE": -0.23}, {"member": "Sn", "r²SCAN+rVV10": 1.06, "HSE06+rVV10": 1.03, "rev-vdW-DF2": 1.1, "RPBE": 0.33}, {"member": "Sb", "r²SCAN+rVV10": 0.34, "HSE06+rVV10": 0.38, "rev-vdW-DF2": 0.39, "RPBE": -0.13}, {"member": "Cs", "r²SCAN+rVV10": 2.22, "HSE06+rVV10": 2.15, "rev-vdW-DF2": 1.88, "RPBE": 1.25}, {"member": "Hf", "note": "In r²SCAN+rVV10 a minimum with an atom of the sheet out of its place lies 1.25 eV deeper.", "r²SCAN+rVV10": 3.69, "HSE06+rVV10": 3.75, "rev-vdW-DF2": 3.66, "RPBE": 2.7}, {"member": "Ta", "note": "In r²SCAN+rVV10 a minimum with an atom of the sheet out of its place lies 2.1 eV deeper.", "r²SCAN+rVV10": 3.55, "HSE06+rVV10": 3.51, "rev-vdW-DF2": 3.66, "RPBE": 2.66}, {"member": "W", "note": "In r²SCAN+rVV10 a minimum with an atom of the sheet out of its place lies 1.31 eV deeper.", "r²SCAN+rVV10": 3.31, "HSE06+rVV10": 3.33, "rev-vdW-DF2": 3.87, "RPBE": 2.6}, {"member": "Re", "note": "In r²SCAN+rVV10 a minimum with an atom of the sheet out of its place lies 0.46 eV deeper.", "r²SCAN+rVV10": 2.48, "HSE06+rVV10": 2.17, "rev-vdW-DF2": 2.68, "RPBE": 1.53}, {"member": "Ir", "note": "In r²SCAN+rVV10 a minimum with an atom of the sheet out of its place lies 0.32 eV deeper.", "r²SCAN+rVV10": 2.8, "HSE06+rVV10": 2.67, "rev-vdW-DF2": 3.08, "RPBE": 2.07}, {"member": "Au", "r²SCAN+rVV10": 0.96, "HSE06+rVV10": 0.73, "rev-vdW-DF2": 0.81, "RPBE": 0.25}, {"member": "Pb", "r²SCAN+rVV10": 1.03, "HSE06+rVV10": 1.0, "rev-vdW-DF2": 1.07, "RPBE": 0.31}, {"member": "Bi", "r²SCAN+rVV10": 0.39, "HSE06+rVV10": 0.43, "rev-vdW-DF2": 0.44, "RPBE": -0.11}], "agreement": {"margin": 0.1, "all methods": {"on_each_member's_sign": {"agree": 31, "disagree": 4, "too_close_to_tell": 1}, "on_each_pair's_order": {"agree": 520, "disagree": 50, "too_close_to_tell": 60}}, "HSE06+rVV10 against r²SCAN+rVV10": {"on_each_member's_sign": {"agree": 36, "disagree": 0}, "on_each_pair's_order": {"agree": 553, "disagree": 24, "too_close_to_tell": 53}, "mean_difference": -0.161, "mean_absolute_difference_as_percent_of_the_mean_size": 10.9, "mean_absolute_difference_in_changes_between_members_as_percent_of_their_mean_size": 26.4}, "rev-vdW-DF2 against r²SCAN+rVV10": {"on_each_member's_sign": {"agree": 36, "disagree": 0}, "on_each_pair's_order": {"agree": 551, "disagree": 14, "too_close_to_tell": 65}, "mean_difference": 0.0464, "mean_absolute_difference_as_percent_of_the_mean_size": 12.0, "mean_absolute_difference_in_changes_between_members_as_percent_of_their_mean_size": 29.1}, "RPBE against r²SCAN+rVV10": {"on_each_member's_sign": {"agree": 31, "disagree": 4, "too_close_to_tell": 1}, "on_each_pair's_order": {"agree": 560, "disagree": 13, "too_close_to_tell": 57}, "mean_difference": -0.715, "mean_absolute_difference_as_percent_of_the_mean_size": 36.9, "mean_absolute_difference_in_changes_between_members_as_percent_of_their_mean_size": 19.8}}}]}